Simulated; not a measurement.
{"material": "amorphous SiO₂/largely crystalline HfO₂ with an oxide layer of 75% Sn and 25% Sr", "family": "dipole layers between amorphous silica and largely crystalline hafnia", "design": {"dopant": "Sr", "codopant": "Sn", "share": 75}, "added_cations_1e14_per_cm2": {"Sn": 5.44, "Sr": 1.81}, "method": "Learned potentials made this structure. NEP89 quenched the two films, and PET-MAD relaxed them, and then, with every mass set to 25 u, melted the middle of the stack at 5000 K, held it at 3200 K for 4.5 ps, cooled it to 1400 K in 9 ps and then to 100 K, and relaxed it. r²SCAN at 500 eV (PAW, Γ point, dipole correction) then relaxed it for up to 12 steps, towards 0.12 eV/Å. Atoms tagged 0 stayed where the potentials put them, and those tagged 2 moved as one body. The undoped stacks' and crystalline oxides' values were calculated beforehand in the DFT code, with the same PAW files. A threshold shift is the vacuum step of a blank, which is the same stack with a layer of HfO₂, less this stack's.", "check_against_measurements": "This method missed its check: for six elements, differences between mean shifts were 0.32 V off, where 0.25 was allowed and predicting no change gives 0.44. That supports a large change's direction, and not its size. The other quantities are unchecked. No measured shift was compared for Sn. Measured with Sr alone, in other stacks: the most negative of five caps of unknown dose (Kirsch et al., Applied Physics Letters, 2008), whose shifts were 0.25 to 0.6 V in size (Sivasubramani et al., VLSI Symposium 2007).", "limits": "There is no silicon channel, gate metal or fixed charge, and the layer was put at the interface by hand. The potentials have no explicit long-range electrostatics. PET-MAD's energies favour large dipoles more than r²SCAN's do, so it probably exaggerates differences between layers. The slab's free faces can set its gap. The melt's height is fixed by an assumed volume for each oxide, which the added thickness mostly repeats.", "note": "This is one small glass. Its step scatters from glass to glass by 0.6 to 1.2 V, depending on the layer, so only the mean of many is a prediction. A state's shares are as the DFT code divides it among the atoms, and another division would give other shares.", "zero_of_the_shifts": "The blank only adds HfO₂ to HfO₂, which should shift nothing, yet its vacuum step lies 0.26 ± 0.05 V from that of the stack with no layer, for an unknown cause. So the zero of these shifts is unsure by about that much, and those from the blank were mostly more negative than the measured ones.", "threshold_shift_of_all_cells_V": {"mean": -0.288, "standard_error": 0.073, "cells": 123, "mean_from_the_stack_with_no_layer": -0.022}, "r2SCAN": {"vacuum_step_hafnia_less_silica_eV": -1.016, "slab_gap_eV": 2.41, "highest_filled_state_shares": {"O": 0.92, "Si": 0.0, "Hf": 0.04, "Sr": 0.04, "Sn": 0.0}, "lowest_empty_state_shares": {"O": 0.59, "Si": 0.02, "Hf": 0.04, "Sr": 0.0, "Sn": 0.35}, "threshold_shift_V": -0.373, "largest_force_left_eV_per_angstrom": 0.093, "dopants": {"Sn": {"effective_coordination_number": 4.81, "oxygen_bond_angstrom": 2.019, "share_of_its_oxygens_on_Si": 0.09, "share_of_its_oxygens_on_Hf": 0.78}, "Sr": {"effective_coordination_number": 5.43, "oxygen_bond_angstrom": 2.469, "share_of_its_oxygens_on_Si": 0.0, "share_of_its_oxygens_on_Hf": 1.0}}, "Si_O_Si_bridges": 44, "oxygens_on_one_Si": 8, "O_O_bonds": 0}, "structure_from_the_learned_potentials": {"cell_angstrom": [10.5, 10.5, 29.0], "elements": "O O O Si O O Si Si O O O O O O Si O O Si Si O O O Si O O Si Si Si Si O O O Si Si O O O O O O O O O Si O Si O O O O O O Si Si Si O Si O Si O Si O O Si O Si Si O O O O O O O Hf O O O Hf O O O Hf O O O O Hf Hf Hf O Hf Hf Hf O Hf Hf O Hf O Hf Hf O O O Hf Hf O O O O O Hf O O O Hf O O O Hf Hf O Hf O Hf Hf O O O O O O O O O Hf O O O O O O O O O Sr Sn Sr Sn Sn O O O Sn Sn O O O O O Sn O O O O", "tags": "0010101110110011100001100000111101010111100011001100110001111111000011002121222112111212221121211121112122122111121222122221211111122211222212121111111111111111111111", "positions_angstrom": [[1.993, 1.491, 8.683], [4.124, 2.274, 7.286], [8.711, 0.108, 12.339], [9.264, 4.665, 5.762], [8.902, 9.161, 10.087], [5.684, 2.677, 5.255], [4.372, 9.773, 9.325], [4.924, 4.368, 11.681], [7.961, 0.993, 9.962], [8.797, 4.752, 7.316], [8.021, 6.557, 14.369], [0.967, 5.595, 9.153], [2.145, 7.383, 7.746], [10.11, 0.345, 8.438], [7.377, 5.323, 10.722], [9.171, 8.138, 12.587], [3.015, 3.746, 9.561], [0.971, 0.713, 7.676], [4.201, 2.12, 5.68], [4.209, 0.537, 5.318], [8.827, 8.846, 5.771], [4.461, 2.803, 11.539], [8.672, 10.383, 9.028], [0.707, 1.694, 6.393], [6.186, 9.282, 5.751], [2.077, 8.446, 6.514], [9.853, 7.606, 6.081], [4.667, 9.713, 6.139], [5.048, 1.26, 11.568], [4.786, 7.497, 12.289], [8.956, 5.12, 10.988], [6.931, 4.738, 9.234], [0.854, 7.152, 8.711], [9.58, 3.626, 10.697], [7.365, 2.613, 7.385], [6.55, 4.425, 11.808], [4.688, 10.034, 7.728], [4.996, 8.309, 9.746], [2.145, 5.505, 11.472], [0.864, 8.022, 10.024], [6.748, 8.806, 13.772], [10.065, 7.369, 7.708], [2.804, 2.816, 5.107], [7.881, 3.848, 8.303], [5.013, 0.569, 10.085], [8.042, 1.336, 11.547], [1.689, 9.894, 7.118], [1.978, 3.761, 7.384], [2.396, 8.324, 12.163], [4.669, 5.609, 10.59], [3.549, 8.567, 5.838], [7.71, 10.076, 7.775], [1.743, 9.057, 10.904], [1.755, 4.627, 10.188], [2.926, 2.761, 8.253], [8.186, 3.61, 5.089], [1.425, 3.113, 5.999], [4.808, 9.966, 15.461], [8.199, 8.1, 13.928], [1.415, 6.276, 14.38], [5.314, 7.127, 10.807], [8.959, 2.633, 11.81], [6.556, 1.509, 12.089], [9.482, 9.389, 11.598], [9.304, 6.249, 5.345], [7.235, 2.443, 5.763], [7.643, 9.903, 6.164], [7.726, 0.898, 5.472], [9.029, 3.198, 9.253], [0.67, 3.544, 10.738], [0.268, 4.088, 5.428], [0.856, 7.983, 5.53], [8.344, 4.846, 23.859], [9.397, 8.328, 20.266], [1.8, 3.093, 23.483], [1.076, 8.144, 16.709], [8.342, 1.347, 23.854], [0.329, 10.095, 22.098], [9.715, 8.344, 22.384], [4.271, 1.288, 20.322], [9.038, 8.969, 15.082], [0.327, 3.096, 22.096], [2.889, 6.579, 12.934], [6.013, 3.696, 15.084], [2.0, 4.532, 19.43], [3.052, 10.101, 21.9], [3.676, 10.118, 17.82], [1.801, 10.094, 23.485], [1.801, 6.593, 23.479], [7.052, 6.594, 23.487], [1.223, 9.782, 19.339], [3.354, 3.051, 19.722], [4.467, 8.346, 22.381], [3.133, 10.214, 19.724], [3.095, 8.346, 23.851], [7.808, 10.109, 19.48], [8.074, 6.669, 19.859], [6.88, 8.17, 19.539], [7.048, 3.094, 23.484], [0.935, 0.604, 16.603], [8.227, 3.078, 19.64], [3.923, 3.666, 14.786], [0.652, 1.345, 23.911], [6.881, 10.16, 17.819], [3.095, 4.844, 23.849], [9.715, 1.344, 22.384], [0.235, 1.141, 18.583], [5.904, 8.348, 23.911], [5.577, 3.093, 22.093], [3.835, 1.966, 15.756], [9.575, 1.338, 20.216], [4.569, 3.157, 18.176], [4.793, 9.109, 13.705], [3.054, 6.596, 21.895], [0.988, 5.288, 16.793], [5.579, 6.596, 22.097], [4.462, 1.344, 22.384], [0.654, 4.847, 23.909], [6.999, 4.927, 19.84], [8.303, 10.095, 21.9], [7.05, 10.094, 23.483], [9.713, 4.845, 22.384], [8.345, 8.344, 23.857], [5.756, 4.724, 18.282], [0.654, 8.342, 23.91], [3.073, 6.511, 19.762], [0.031, 8.332, 18.588], [1.9, 3.435, 14.345], [3.643, 5.041, 16.027], [2.054, 1.663, 19.109], [9.532, 4.852, 20.273], [8.302, 6.594, 21.901], [0.329, 6.594, 22.089], [5.903, 4.844, 23.908], [7.089, 1.497, 19.689], [1.193, 6.869, 19.304], [4.466, 4.844, 22.379], [5.901, 1.344, 23.91], [3.048, 3.09, 21.896], [3.094, 1.346, 23.859], [4.393, 4.949, 20.144], [8.299, 3.098, 21.899], [3.919, 8.361, 20.197], [5.581, 10.096, 22.091], [9.324, 6.56, 18.239], [3.653, 6.848, 17.878], [6.061, 1.583, 16.861], [2.514, 6.676, 16.202], [5.563, 8.37, 17.312], [0.233, 5.006, 18.656], [7.419, 5.012, 15.472], [0.522, 9.951, 11.511], [4.21, 4.862, 13.066], [2.83, 9.708, 9.891], [3.01, 0.259, 16.07], [0.338, 9.542, 15.447], [6.925, 6.871, 10.79], [9.131, 4.044, 15.177], [6.491, 6.035, 16.914], [2.05, 9.861, 14.541], [7.277, 3.53, 17.778], [0.486, 4.556, 14.986], [3.696, 7.541, 14.704], [9.974, 3.078, 18.32], [9.454, 10.038, 18.122], [4.363, 0.236, 12.603]]}, "structure_after_r2SCAN": {"cell_angstrom": [10.5, 10.5, 29.0], "elements": "O O O Si O O Si Si O O O O O O Si O O Si Si O O O Si O O Si Si Si Si O O O Si Si O O O O O O O O O Si O Si O O O O O O Si Si Si O Si O Si O Si O O Si O Si Si O O O O O O O Hf O O O Hf O O O Hf O O O O Hf Hf Hf O Hf Hf Hf O Hf Hf O Hf O Hf Hf O O O Hf Hf O O O O O Hf O O O Hf O O O Hf Hf O Hf O Hf Hf O O O O O O O O O Hf O O O O O O O O O Sr Sn Sr Sn Sn O O O Sn Sn O O O O O Sn O O O O", "tags": "0010101110110011100001100000111101010111100011001100110001111111000011002121222112111212221121211121112122122111121222122221211111122211222212121111111111111111111111", "positions_angstrom": [[1.993, 1.491, 8.683], [4.124, 2.274, 7.286], [8.72, 0.129, 12.322], [9.264, 4.665, 5.762], [8.911, 9.177, 10.107], [5.684, 2.677, 5.255], [4.414, 9.836, 9.333], [5.013, 4.447, 11.704], [7.982, 1.015, 9.947], [8.797, 4.752, 7.316], [8.634, 6.709, 14.703], [1.02, 5.624, 9.212], [2.145, 7.383, 7.746], [10.11, 0.345, 8.438], [7.45, 5.37, 10.69], [9.356, 8.188, 12.624], [3.063, 3.759, 9.549], [0.971, 0.713, 7.676], [4.201, 2.12, 5.68], [4.209, 0.537, 5.318], [8.827, 8.846, 5.771], [4.52, 2.888, 11.575], [8.676, 10.384, 9.029], [0.707, 1.694, 6.393], [6.186, 9.282, 5.751], [2.077, 8.446, 6.514], [9.853, 7.606, 6.081], [4.667, 9.713, 6.139], [5.113, 1.339, 11.575], [4.922, 7.667, 12.28], [9.027, 5.155, 10.944], [6.952, 4.766, 9.226], [0.854, 7.152, 8.711], [9.64, 3.655, 10.675], [7.365, 2.613, 7.385], [6.636, 4.485, 11.785], [4.688, 10.034, 7.728], [5.098, 8.398, 9.743], [2.261, 5.483, 11.531], [0.859, 8.093, 9.974], [7.055, 8.742, 13.979], [10.065, 7.369, 7.708], [2.804, 2.816, 5.107], [7.881, 3.848, 8.303], [5.015, 0.664, 10.08], [8.101, 1.38, 11.525], [1.689, 9.894, 7.118], [1.978, 3.761, 7.384], [2.388, 8.332, 12.102], [4.728, 5.719, 10.642], [3.549, 8.567, 5.838], [7.71, 10.076, 7.775], [1.757, 9.102, 10.862], [1.831, 4.647, 10.23], [2.926, 2.761, 8.253], [8.186, 3.61, 5.089], [1.425, 3.113, 5.999], [5.08, 10.136, 15.483], [8.582, 8.194, 14.085], [1.706, 6.451, 14.439], [5.422, 7.225, 10.807], [9.049, 2.65, 11.791], [6.627, 1.63, 12.057], [9.538, 9.43, 11.599], [9.304, 6.249, 5.345], [7.235, 2.443, 5.763], [7.643, 9.903, 6.164], [7.726, 0.898, 5.472], [9.05, 3.217, 9.246], [0.728, 3.564, 10.731], [0.268, 4.088, 5.428], [0.856, 7.983, 5.53], [8.692, 5.322, 23.905], [9.763, 8.789, 20.293], [2.147, 3.569, 23.529], [1.471, 8.503, 16.733], [8.689, 1.822, 23.901], [0.676, 10.57, 22.144], [10.062, 8.819, 22.43], [4.615, 1.752, 20.363], [9.438, 9.268, 15.045], [0.674, 3.571, 22.142], [3.045, 6.689, 12.902], [6.389, 4.077, 15.192], [2.335, 5.003, 19.549], [3.399, 10.577, 21.946], [4.012, 10.519, 17.868], [2.148, 10.57, 23.531], [2.148, 7.068, 23.525], [7.399, 7.069, 23.533], [1.557, 10.244, 19.379], [3.686, 3.501, 19.785], [4.814, 8.822, 22.427], [3.471, 10.679, 19.758], [3.442, 8.822, 23.897], [8.185, 10.577, 19.545], [8.422, 7.134, 19.907], [7.236, 8.641, 19.648], [7.395, 3.569, 23.53], [1.298, 0.919, 16.635], [8.588, 3.586, 19.666], [4.335, 3.981, 14.938], [0.999, 1.821, 23.957], [7.234, 10.585, 17.904], [3.442, 5.319, 23.895], [10.062, 1.82, 22.43], [0.587, 1.58, 18.604], [6.251, 8.824, 23.958], [5.924, 3.569, 22.139], [4.322, 2.238, 15.838], [9.927, 1.786, 20.247], [4.954, 3.628, 18.272], [5.133, 9.196, 13.783], [3.401, 7.071, 21.941], [1.356, 5.648, 16.885], [5.927, 7.072, 22.143], [4.809, 1.819, 22.43], [1.001, 5.323, 23.955], [7.335, 5.394, 19.862], [8.65, 10.57, 21.946], [7.397, 10.57, 23.529], [10.06, 5.32, 22.43], [8.692, 8.82, 23.903], [5.971, 5.294, 18.371], [1.001, 8.817, 23.956], [3.401, 6.991, 19.836], [0.377, 8.795, 18.603], [2.277, 3.616, 14.599], [4.018, 5.357, 16.178], [2.412, 2.127, 19.112], [9.877, 5.332, 20.326], [8.649, 7.07, 21.947], [0.676, 7.069, 22.136], [6.25, 5.32, 23.954], [7.465, 2.014, 19.626], [1.544, 7.344, 19.336], [4.813, 5.32, 22.425], [6.248, 1.819, 23.956], [3.395, 3.566, 21.942], [3.441, 1.822, 23.905], [4.734, 5.432, 20.202], [8.646, 3.574, 21.945], [4.261, 8.83, 20.234], [5.928, 10.571, 22.137], [9.677, 7.011, 18.276], [4.066, 7.172, 17.95], [6.452, 2.062, 17.058], [2.87, 6.978, 16.255], [5.921, 8.8, 17.412], [0.592, 5.475, 18.729], [7.862, 5.234, 15.846], [0.562, 10.031, 11.465], [4.395, 4.99, 13.114], [2.876, 9.73, 9.875], [3.378, 0.583, 16.069], [0.72, 9.873, 15.432], [7.02, 6.925, 10.754], [9.533, 4.194, 15.443], [6.807, 6.517, 17.011], [2.394, 10.225, 14.52], [7.655, 4.136, 17.728], [0.842, 4.758, 15.135], [3.919, 7.738, 14.658], [10.332, 3.54, 18.385], [9.785, 10.491, 18.163], [4.561, 0.252, 12.624]]}, "run_times": ["melt and quench of 2 cells with the learned potential PET-MAD, 64 runs (166 atoms): 2,169 to 5,450 s each on 4 vCPUs (AMD EPYC, Intel Xeon).", "r²SCAN relaxation, 127 runs (166 atoms): 110 to 1,096 s each on 16 vCPUs (AMD EPYC, Intel Xeon).", "HSE06 single point, 4 runs (166 atoms): 696 to 1,161 s each on 16 vCPUs (Intel Xeon)."]}